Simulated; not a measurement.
{"material": "MoSi₂ on β-Ga₂O₃(001)", "family": "contacts to zinc oxide and gallium oxide", "design": {"semiconductor": "beta-Ga2O3", "face": "(001)", "contact": "MoSi2"}, "name": "MoSi₂ on β-Ga₂O₃(001)", "semiconductor": "beta-Ga2O3", "semiconductor_face": "(001)", "contact": "MoSi2", "contact_structure": "MoSi₂ type", "contact_space_group": "I4/mmm", "spin": "none, so any magnetic order is left out", "terminating_element": null, "segregated_element": null, "method": "Periodic cells of alternating semiconductor and contact, each with two interfaces and its own orientation of the contact, which takes the strain. The learned potential PET-MAD chose each cell's endings and arrangement. The DFT code then relaxed all but the semiconductor's middle in r²SCAN (PAW, 480 eV). A barrier joins r²SCAN's Fermi level to the bulk's HSE06 band edges through the electrostatic potential in that middle. It and the interface energy are means of the cell's two interfaces. The interface energy is against the bulk semiconductor and the strained contact, whose strain energy is the learned potential's, at the chemical potentials given, which are in the middle of any range that is left free, and against the pure element for any added atoms. That with no reservoir has each cell at the potentials that favour it least, of those that the two crystals allow. A relaxation has settled once its forces are under 0.12 eV/Å and the next step promises under 0.03 eV, or once they are under 0.35 eV/Å and two steps have gained under 0.03 eV.", "check_against_measurements": {"summary": "This method failed its comparison with measurements on such contacts. Against published electron barriers of 28 contacts on ZnO and β-Ga₂O₃, it was 0.57 eV off (root mean square), and 0.28 eV too low on average. The difference between two contacts was 0.75 eV off, which is worse than the 0.25 eV of predicting none, as it makes barriers vary with the metal far more than measured ones do. Compounds and interface energies are unchecked. That comparison came before the search was made to favour stoichiometric faces, and a rerun of most of its cases was still worse than predicting none. The calculated gaps of ZnO and β-Ga₂O₃ are only 2.50 and 4.19 eV, against a measured 3.35 (as quoted in Allen's thesis, University of Canterbury, 2008) and 4.88 (as quoted by Mock et al., Physical Review B 96, 245205, 2017), so hole barriers are probably too low. So these values are this method's, and aren't known to be a real contact's.", "properties": {}}, "notes": ["every interface is clean and at 0 K; the search lets the outer 3 to 4 Å of each crystal mix, which for a reactive metal can take up most or all of the contact, as that may be only 11 Å thick", "the search is short and can miss the lowest arrangement, and the barriers have no image lowering or band bending", "the k-mesh is shifted to leave out the zone's centre, so states at a band's very edge aren't sampled; a negative barrier means that the Fermi level lies in the band, and its size is rough", "in choosing the cells, any more or less O than a stoichiometric face has was priced at whichever end of the semiconductor's range of chemical potentials favours it least"], "caution": "Some of these results are doubtful; see the notes after them.", "electron_barrier_eV": 0.32, "hole_barrier_eV": 3.86, "hse06_band_gap_eV": 4.19, "interface_energy_J_per_m2": 1.77, "interface_energy_with_no_reservoir_J_per_m2": 1.85, "values_are": "means over the cells", "cells_without_a_result": 0, "barrier_standard_error_eV": 0.19, "barrier_standard_error_is": "from the 0.27 eV by which such a contact's cells usually scatter", "chemical_potentials_against_the_elements_eV": {"Ga": -2.61, "O": -1.74, "Mo": -0.71, "Si": -0.35}, "cells": [{"contact_face": "(001)", "contact_strains_percent": [-4.3, -5.1], "area_angstrom2": 74.5, "formula": "Ga64Mo32O96Si64", "electron_barrier_eV": 0.44, "hole_barrier_eV": 3.74, "interface_energy_J_per_m2": 1.4, "k_mesh": [4, 2, 1], "largest_force_eV_per_angstrom": 0.082, "relaxation_settled": true, "thickest_mixed_layer_angstrom": 0.0, "contact_atoms": 96, "contact_atoms_over_3.6_angstrom_from_the_semiconductors": 80, "structure_from_the_learned_potential": {"lattice_angstrom": [[-6.077, 0.0, 0.0], [0.0, -12.256, 0.0], [-3.035, 4.003, 39.766]], "species": ["Si", "Si", "Si", "Si", "Si", "Si", "Si", "Si", "Mo", "Mo", "Mo", "Mo", "Mo", "Mo", "Mo", "Mo", "Si", "Si", "Si", "Si", "Si", "Si", "Si", "Si", "O", "O", "O", "O", "Ga", "Ga", "Ga", "Ga", "O", "O", "O", "O", "Ga", "Ga", "Ga", "Ga", "O", "O", "O", "O", "O", "O", "O", "O", "Ga", "Ga", "Ga", "Ga", "O", "O", "O", "O", "Ga", "Ga", "Ga", "Ga", "O", "O", "O", "O", "O", "O", "O", "O", "Ga", "Ga", "Ga", "Ga", "O", "O", "O", "O", "Ga", "Ga", "Ga", "Ga", "O", "O", "O", "O", "O", "O", "O", "O", "Ga", "Ga", "Ga", "Ga", "O", "O", "O", "O", "Ga", "Ga", "Ga", "Ga", "O", "O", "O", "O", "O", "O", "O", "O", "Ga", "Ga", "Ga", "Ga", "O", "O", "O", "O", "Ga", "Ga", "Ga", "Ga", "O", "O", "O", "O", "O", "O", "O", "O", "Ga", "Ga", "Ga", "Ga", "O", "O", "O", "O", "Ga", "Ga", "Ga", "Ga", "O", "O", "O", "O", "O", "O", "O", "O", "Ga", "Ga", "Ga", "Ga", "O", "O", "O", "O", "Ga", "Ga", "Ga", "Ga", "O", "O", "O", "O", "O", "O", "O", "O", "Ga", "Ga", "Ga", "Ga", "O", "O", "O", "O", "Ga", "Ga", "Ga", "Ga", "O", "O", "O", "O", "Si", "Si", "Si", "Si", "Si", "Si", "Si", "Si", "Mo", "Mo", "Mo", "Mo", "Mo", "Mo", "Mo", "Mo", "Si", "Si", "Si", "Si", "Si", "Si", "Si", "Si", "Si", "Si", "Si", "Si", "Si", "Si", "Si", "Si", "Mo", "Mo", "Mo", "Mo", "Mo", "Mo", "Mo", "Mo", "Si", "Si", "Si", "Si", "Si", "Si", "Si", "Si", "Si", "Si", "Si", "Si", "Si", "Si", "Si", "Si", "Mo", "Mo", "Mo", "Mo", "Mo", "Mo", "Mo", "Mo", "Si", "Si", "Si", "Si", "Si", "Si", "Si", "Si"], "cartesian_positions_angstrom": [[-5.335, -5.672, -15.215], [-2.296, -5.672, -15.215], [-2.261, -11.8, -15.215], [-5.3, -11.8, -15.215], [-5.304, -8.757, -15.202], [-2.266, -8.757, -15.202], [-5.33, -2.629, -15.202], [-2.292, -2.629, -15.202], [-3.806, -7.211, -13.961], [-0.768, -7.211, -13.961], [-3.791, -1.082, -13.96], [-0.753, -1.082, -13.96], [-3.754, -10.281, -13.912], [-0.716, -10.281, -13.912], [-3.845, -4.154, -13.912], [-0.807, -4.154, -13.912], [-2.335, -2.562, -12.486], [-5.373, -2.562, -12.486], [-2.221, -8.69, -12.486], [-5.259, -8.69, -12.486], [-5.192, -11.851, -12.456], [-2.406, -5.723, -12.456], [-2.154, -11.851, -12.456], [-5.444, -5.723, -12.456], [-2.636, -5.848, -10.804], [-4.96, -11.973, -10.804], [-1.921, -11.973, -10.804], [-5.675, -5.847, -10.804], [-2.738, -2.76, -10.153], [-5.776, -2.76, -10.153], [-1.82, -8.888, -10.152], [-4.858, -8.888, -10.152], [-1.213, -3.76, -9.73], [-4.252, -3.76, -9.729], [-0.307, -9.887, -9.728], [-3.345, -9.887, -9.728], [-3.262, -11.763, -9.462], [-0.224, -11.763, -9.462], [-4.34, -5.634, -9.459], [-1.302, -5.634, -9.458], [-3.076, -1.395, -8.885], [-0.038, -1.395, -8.885], [-4.522, -7.522, -8.884], [-1.484, -7.523, -8.884], [-1.623, -11.643, -8.107], [-4.661, -11.644, -8.107], [-2.936, -5.516, -8.107], [-5.974, -5.516, -8.107], [-6.026, -7.401, -7.406], [-1.572, -1.272, -7.407], [-4.61, -1.272, -7.406], [-2.988, -7.402, -7.406], [-3.007, -9.303, -7.104], [-6.045, -9.303, -7.104], [-1.552, -3.174, -7.104], [-4.59, -3.174, -7.104], [-4.528, -10.292, -6.791], [-1.49, -10.292, -6.791], [-0.031, -4.163, -6.791], [-3.069, -4.163, -6.791], [-4.513, -7.042, -6.274], [-3.084, -0.915, -6.274], [-1.475, -7.042, -6.274], [-0.046, -0.915, -6.274], [-4.552, -10.782, -5.039], [-3.044, -4.654, -5.039], [-1.514, -10.783, -5.039], [-0.006, -4.654, -5.039], [-4.557, -7.505, -4.484], [-3.038, -1.377, -4.484], [-1.519, -7.505, -4.484], [0.0, -1.377, -4.484], [-4.557, -2.371, -4.196], [-3.038, -8.498, -4.196], [-1.519, -2.371, -4.196], [0.0, -8.498, -4.196], [-4.557, -4.28, -3.866], [-3.038, -10.408, -3.866], [-1.519, -4.28, -3.866], [0.0, -10.408, -3.866], [-4.557, -6.171, -3.178], [-3.038, -0.043, -3.178], [-1.519, -6.171, -3.178], [0.0, -0.043, -3.178], [-4.557, -10.242, -2.462], [-3.038, -4.115, -2.462], [-1.519, -10.242, -2.462], [0.0, -4.115, -2.462], [-4.557, -12.133, -1.775], [-3.038, -6.005, -1.775], [-1.519, -12.133, -1.775], [0.0, -6.005, -1.775], [-4.557, -1.787, -1.445], [-3.038, -7.915, -1.445], [-1.519, -1.787, -1.445], [0.0, -7.915, -1.445], [-4.557, -8.908, -1.156], [-3.038, -2.78, -1.156], [-1.519, -8.908, -1.156], [0.0, -2.78, -1.156], [-4.557, -5.652, -0.616], [-3.038, -11.78, -0.616], [-1.519, -5.652, -0.616], [0.0, -11.78, -0.616], [-4.557, -9.376, 0.616], [-3.038, -3.248, 0.616], [-1.519, -9.376, 0.616], [0.0, -3.248, 0.616], [-4.557, -6.119, 1.156], [-3.038, -12.247, 1.156], [-1.519, -6.119, 1.156], [0.0, -12.247, 1.156], [-4.557, -0.985, 1.445], [-3.038, -7.113, 1.445], [-1.519, -0.985, 1.445], [0.0, -7.113, 1.445], [-4.557, -2.894, 1.775], [-3.038, -9.022, 1.775], [-1.519, -2.894, 1.775], [0.0, -9.022, 1.775], [-4.557, -4.785, 2.462], [-3.038, -10.913, 2.462], [-1.519, -4.785, 2.462], [0.0, -10.913, 2.462], [-4.557, -8.857, 3.178], [-3.038, -2.729, 3.178], [-1.519, -8.857, 3.178], [0.0, -2.729, 3.178], [-4.557, -10.747, 3.866], [-3.038, -4.619, 3.866], [-1.519, -10.747, 3.866], [0.0, -4.619, 3.866], [-4.557, -0.401, 4.196], [-3.038, -6.529, 4.196], [-1.519, -0.401, 4.196], [0.0, -6.529, 4.196], [-4.557, -7.522, 4.484], [-3.038, -1.394, 4.484], [-1.519, -7.522, 4.484], [0.0, -1.394, 4.484], [-4.563, -4.246, 5.04], [-3.032, -10.373, 5.04], [-1.525, -4.246, 5.04], [0.006, -10.373, 5.04], [-4.602, -7.983, 6.275], [-2.994, -1.855, 6.274], [-1.564, -7.983, 6.275], [0.045, -1.855, 6.274], [-3.007, -10.864, 6.792], [-4.585, -4.738, 6.792], [-6.045, -10.864, 6.792], [-1.547, -4.737, 6.792], [-1.486, -11.854, 7.103], [-4.524, -11.855, 7.102], [-0.031, -5.726, 7.104], [-3.069, -5.727, 7.104], [-1.468, -1.499, 7.405], [-4.506, -1.5, 7.406], [-0.051, -7.627, 7.406], [-3.09, -7.627, 7.407], [-3.137, -9.511, 8.107], [-0.101, -9.51, 8.106], [-4.457, -3.385, 8.107], [-1.418, -3.384, 8.107], [-6.044, -1.376, 8.884], [-3.004, -1.375, 8.884], [-4.591, -7.505, 8.887], [-1.551, -7.506, 8.887], [-5.858, -3.266, 9.46], [-2.819, -3.265, 9.459], [-1.739, -9.394, 9.464], [-4.778, -9.394, 9.463], [-2.733, -5.14, 9.728], [-4.861, -11.269, 9.727], [-5.771, -5.141, 9.727], [-1.823, -11.27, 9.727], [-0.298, -0.01, 10.149], [-3.337, -0.009, 10.149], [-4.258, -6.137, 10.151], [-1.22, -6.137, 10.151], [-3.434, -9.186, 10.802], [-0.395, -9.185, 10.802], [-1.116, -3.053, 10.803], [-4.153, -3.053, 10.803], [-0.885, -3.164, 12.454], [-3.664, -9.296, 12.453], [-0.625, -9.296, 12.453], [-3.923, -3.164, 12.454], [-0.691, -0.208, 12.481], [-3.729, -0.208, 12.481], [-3.847, -6.335, 12.482], [-0.809, -6.335, 12.482], [-2.32, -4.738, 13.909], [-2.226, -10.866, 13.909], [-5.359, -4.738, 13.909], [-5.264, -10.866, 13.909], [-2.265, -7.808, 13.96], [-5.303, -7.808, 13.96], [-2.282, -1.68, 13.961], [-5.32, -1.68, 13.961], [-3.806, -6.263, 15.2], [-0.768, -6.263, 15.2], [-3.779, -0.135, 15.201], [-0.741, -0.135, 15.201], [-0.736, -9.35, 15.212], [-3.774, -9.35, 15.212], [-3.81, -3.222, 15.212], [-0.772, -3.222, 15.212], [-2.273, -7.804, 16.55], [-2.287, -4.745, 16.548], [-2.277, -1.676, 16.551], [-2.263, -10.873, 16.549], [-5.311, -7.804, 16.55], [-5.325, -4.745, 16.548], [-5.316, -1.676, 16.551], [-5.301, -10.873, 16.549], [-0.75, -9.34, 17.893], [-0.759, -6.273, 17.898], [-0.762, -3.212, 17.893], [-0.753, -0.145, 17.898], [-3.788, -9.34, 17.893], [-3.798, -6.273, 17.898], [-3.8, -3.212, 17.893], [-3.791, -0.145, 17.898], [-2.273, -7.808, 19.206], [-2.277, -4.742, 19.208], [-2.277, -1.68, 19.206], [-2.272, -10.87, 19.208], [-5.311, -7.808, 19.206], [-5.316, -4.742, 19.208], [-5.315, -1.68, 19.206], [-5.31, -10.87, 19.208], [-0.754, -9.338, 20.558], [-0.754, -6.276, 20.557], [-0.758, -3.21, 20.558], [-0.758, -0.148, 20.557], [-3.792, -9.338, 20.558], [-3.792, -6.276, 20.557], [-3.796, -3.21, 20.558], [-3.797, -0.148, 20.557], [-5.318, -10.872, 21.865], [-5.309, -7.805, 21.87], [-5.311, -4.744, 21.865], [-5.32, -1.678, 21.87], [-2.279, -10.872, 21.865], [-2.271, -7.805, 21.87], [-2.273, -4.744, 21.865], [-2.282, -1.678, 21.87], [-0.755, -9.341, 23.214], [-0.745, -6.272, 23.216], [-0.759, -3.214, 23.214], [-0.769, -0.144, 23.216], [-3.793, -9.341, 23.214], [-3.783, -6.272, 23.216], [-3.797, -3.214, 23.214], [-3.807, -0.144, 23.216]]}, "structure_relaxed_in_r2scan": {"lattice_angstrom": [[-6.077, 0.0, 0.0], [0.0, -12.256, 0.0], [-3.035, 3.994, 39.764]], "species": ["Si", "Si", "Si", "Si", "Si", "Si", "Si", "Si", "Mo", "Mo", "Mo", "Mo", "Mo", "Mo", "Mo", "Mo", "Si", "Si", "Si", "Si", "Si", "Si", "Si", "Si", "O", "O", "O", "O", "Ga", "Ga", "Ga", "Ga", "O", "O", "O", "O", "Ga", "Ga", "Ga", "Ga", "O", "O", "O", "O", "O", "O", "O", "O", "Ga", "Ga", "Ga", "Ga", "O", "O", "O", "O", "Ga", "Ga", "Ga", "Ga", "O", "O", "O", "O", "O", "O", "O", "O", "Ga", "Ga", "Ga", "Ga", "O", "O", "O", "O", "Ga", "Ga", "Ga", "Ga", "O", "O", "O", "O", "O", "O", "O", "O", "Ga", "Ga", "Ga", "Ga", "O", "O", "O", "O", "Ga", "Ga", "Ga", "Ga", "O", "O", "O", "O", "O", "O", "O", "O", "Ga", "Ga", "Ga", "Ga", "O", "O", "O", "O", "Ga", "Ga", "Ga", "Ga", "O", "O", "O", "O", "O", "O", "O", "O", "Ga", "Ga", "Ga", "Ga", "O", "O", "O", "O", "Ga", "Ga", "Ga", "Ga", "O", "O", "O", "O", "O", "O", "O", "O", "Ga", "Ga", "Ga", "Ga", "O", "O", "O", "O", "Ga", "Ga", "Ga", "Ga", "O", "O", "O", "O", "O", "O", "O", "O", "Ga", "Ga", "Ga", "Ga", "O", "O", "O", "O", "Ga", "Ga", "Ga", "Ga", "O", "O", "O", "O", "Si", "Si", "Si", "Si", "Si", "Si", "Si", "Si", "Mo", "Mo", "Mo", "Mo", "Mo", "Mo", "Mo", "Mo", "Si", "Si", "Si", "Si", "Si", "Si", "Si", "Si", "Si", "Si", "Si", "Si", "Si", "Si", "Si", "Si", "Mo", "Mo", "Mo", "Mo", "Mo", "Mo", "Mo", "Mo", "Si", "Si", "Si", "Si", "Si", "Si", "Si", "Si", "Si", "Si", "Si", "Si", "Si", "Si", "Si", "Si", "Mo", "Mo", "Mo", "Mo", "Mo", "Mo", "Mo", "Mo", "Si", "Si", "Si", "Si", "Si", "Si", "Si", "Si"], "cartesian_positions_angstrom": [[-5.326, -5.669, -15.214], [-2.288, -5.669, -15.214], [-2.27, -11.797, -15.214], [-5.308, -11.797, -15.214], [-5.312, -8.752, -15.195], [-2.273, -8.752, -15.195], [-5.323, -2.624, -15.195], [-2.284, -2.624, -15.195], [-3.812, -7.206, -13.937], [-0.774, -7.206, -13.937], [-3.784, -1.078, -13.937], [-0.746, -1.078, -13.937], [-3.767, -10.28, -13.885], [-0.729, -10.28, -13.885], [-3.829, -4.152, -13.885], [-0.791, -4.152, -13.885], [-2.316, -2.509, -12.466], [-5.354, -2.509, -12.466], [-2.242, -8.637, -12.466], [-5.28, -8.637, -12.466], [-5.171, -11.888, -12.444], [-2.426, -5.76, -12.444], [-2.132, -11.888, -12.444], [-5.464, -5.76, -12.444], [-2.656, -5.85, -10.786], [-4.94, -11.978, -10.786], [-1.902, -11.978, -10.786], [-5.694, -5.85, -10.786], [-2.752, -2.759, -10.149], [-5.79, -2.76, -10.15], [-1.806, -8.887, -10.149], [-4.844, -8.887, -10.149], [-1.223, -3.759, -9.687], [-4.261, -3.76, -9.687], [-0.297, -9.887, -9.687], [-3.336, -9.887, -9.687], [-3.261, -11.753, -9.457], [-0.223, -11.753, -9.457], [-4.335, -5.625, -9.457], [-1.297, -5.625, -9.457], [-3.092, -1.384, -8.853], [-0.055, -1.385, -8.853], [-4.503, -7.512, -8.853], [-1.465, -7.512, -8.853], [-1.624, -11.634, -8.088], [-4.662, -11.633, -8.088], [-2.933, -5.506, -8.088], [-5.972, -5.506, -8.089], [-6.021, -7.388, -7.413], [-1.575, -1.26, -7.413], [-4.613, -1.26, -7.413], [-2.983, -7.388, -7.413], [-3.0, -9.285, -7.061], [-6.038, -9.285, -7.061], [-1.558, -3.157, -7.061], [-4.596, -3.157, -7.061], [-4.521, -10.279, -6.795], [-1.483, -10.279, -6.795], [-0.036, -4.152, -6.795], [-3.075, -4.152, -6.795], [-4.51, -7.037, -6.258], [-3.086, -0.909, -6.258], [-1.472, -7.037, -6.258], [-0.047, -0.909, -6.258], [-4.551, -10.763, -5.027], [-3.045, -4.635, -5.027], [-1.513, -10.763, -5.027], [-0.007, -4.636, -5.027], [-4.557, -7.505, -4.484], [-3.038, -1.377, -4.484], [-1.519, -7.505, -4.484], [0.0, -1.377, -4.484], [-4.557, -2.371, -4.196], [-3.038, -8.498, -4.196], [-1.519, -2.371, -4.196], [0.0, -8.498, -4.196], [-4.557, -4.28, -3.866], [-3.038, -10.408, -3.866], [-1.519, -4.28, -3.866], [0.0, -10.408, -3.866], [-4.557, -6.171, -3.178], [-3.038, -0.043, -3.178], [-1.519, -6.171, -3.178], [0.0, -0.043, -3.178], [-4.557, -10.242, -2.462], [-3.038, -4.115, -2.462], [-1.519, -10.242, -2.462], [0.0, -4.115, -2.462], [-4.557, -12.133, -1.775], [-3.038, -6.005, -1.775], [-1.519, -12.133, -1.775], [0.0, -6.005, -1.775], [-4.557, -1.787, -1.445], [-3.038, -7.915, -1.445], [-1.519, -1.787, -1.445], [0.0, -7.915, -1.445], [-4.557, -8.908, -1.156], [-3.038, -2.78, -1.156], [-1.519, -8.908, -1.156], [0.0, -2.78, -1.156], [-4.557, -5.652, -0.616], [-3.038, -11.78, -0.616], [-1.519, -5.652, -0.616], [0.0, -11.78, -0.616], [-4.557, -9.376, 0.616], [-3.038, -3.248, 0.616], [-1.519, -9.376, 0.616], [0.0, -3.248, 0.616], [-4.557, -6.119, 1.156], [-3.038, -12.247, 1.156], [-1.519, -6.119, 1.156], [0.0, -12.247, 1.156], [-4.557, -0.985, 1.445], [-3.038, -7.113, 1.445], [-1.519, -0.985, 1.445], [0.0, -7.113, 1.445], [-4.557, -2.894, 1.775], [-3.038, -9.022, 1.775], [-1.519, -2.894, 1.775], [0.0, -9.022, 1.775], [-4.557, -4.785, 2.462], [-3.038, -10.913, 2.462], [-1.519, -4.785, 2.462], [0.0, -10.913, 2.462], [-4.557, -8.857, 3.178], [-3.038, -2.729, 3.178], [-1.519, -8.857, 3.178], [0.0, -2.729, 3.178], [-4.557, -10.747, 3.866], [-3.038, -4.619, 3.866], [-1.519, -10.747, 3.866], [0.0, -4.619, 3.866], [-4.557, -0.401, 4.196], [-3.038, -6.529, 4.196], [-1.519, -0.401, 4.196], [0.0, -6.529, 4.196], [-4.557, -7.522, 4.484], [-3.038, -1.394, 4.484], [-1.519, -7.522, 4.484], [0.0, -1.394, 4.484], [-4.564, -4.264, 5.027], [-3.032, -10.391, 5.027], [-1.526, -4.264, 5.027], [0.007, -10.391, 5.027], [-4.604, -7.989, 6.259], [-2.991, -1.861, 6.259], [-1.565, -7.989, 6.259], [0.047, -1.861, 6.259], [-3.001, -10.873, 6.796], [-4.593, -4.746, 6.796], [-6.04, -10.873, 6.796], [-1.554, -4.746, 6.796], [-1.48, -11.868, 7.062], [-4.518, -11.868, 7.062], [-0.038, -5.74, 7.062], [-3.076, -5.74, 7.062], [-1.463, -1.509, 7.414], [-4.502, -1.509, 7.413], [-0.054, -7.637, 7.413], [-3.092, -7.637, 7.413], [-3.142, -9.519, 8.089], [-0.104, -9.519, 8.089], [-4.451, -3.391, 8.089], [-1.413, -3.391, 8.089], [-6.021, -1.384, 8.854], [-2.983, -1.384, 8.854], [-4.61, -7.512, 8.854], [-1.571, -7.512, 8.854], [-5.852, -3.271, 9.458], [-2.814, -3.271, 9.458], [-1.74, -9.399, 9.458], [-4.778, -9.399, 9.458], [-2.739, -5.137, 9.688], [-4.852, -11.265, 9.688], [-5.777, -5.137, 9.688], [-1.814, -11.265, 9.688], [-0.285, -0.009, 10.15], [-3.323, -0.009, 10.15], [-4.268, -6.137, 10.15], [-1.23, -6.137, 10.15], [-3.418, -9.173, 10.787], [-0.38, -9.173, 10.786], [-1.134, -3.045, 10.787], [-4.172, -3.045, 10.787], [-0.903, -3.132, 12.445], [-3.648, -9.261, 12.445], [-0.61, -9.261, 12.445], [-3.942, -3.132, 12.445], [-0.72, -0.259, 12.467], [-3.758, -0.259, 12.467], [-3.832, -6.387, 12.467], [-0.794, -6.387, 12.467], [-2.306, -4.742, 13.887], [-2.245, -10.87, 13.887], [-5.344, -4.742, 13.887], [-5.284, -10.87, 13.887], [-2.262, -7.816, 13.938], [-5.3, -7.816, 13.938], [-2.29, -1.688, 13.938], [-5.328, -1.688, 13.938], [-3.8, -6.27, 15.196], [-0.762, -6.27, 15.196], [-3.789, -0.142, 15.196], [-0.751, -0.142, 15.196], [-0.748, -9.353, 15.216], [-3.786, -9.353, 15.216], [-3.803, -3.225, 15.216], [-0.765, -3.225, 15.216], [-2.274, -7.81, 16.546], [-2.281, -4.75, 16.539], [-2.277, -1.682, 16.546], [-2.27, -10.878, 16.539], [-5.312, -7.81, 16.546], [-5.319, -4.75, 16.539], [-5.316, -1.682, 16.546], [-5.308, -10.878, 16.539], [-0.754, -9.346, 17.886], [-0.758, -6.278, 17.884], [-0.759, -3.218, 17.886], [-0.755, -0.15, 17.884], [-3.792, -9.346, 17.886], [-3.796, -6.278, 17.884], [-3.797, -3.218, 17.886], [-3.793, -0.15, 17.884], [-2.276, -7.812, 19.204], [-2.275, -4.747, 19.205], [-2.275, -1.684, 19.204], [-2.276, -10.875, 19.205], [-5.314, -7.812, 19.204], [-5.314, -4.747, 19.205], [-5.313, -1.684, 19.204], [-5.314, -10.875, 19.205], [-0.757, -9.344, 20.562], [-0.756, -6.28, 20.561], [-0.756, -3.216, 20.562], [-0.756, -0.152, 20.561], [-3.795, -9.344, 20.562], [-3.795, -6.28, 20.561], [-3.794, -3.216, 20.562], [-3.794, -0.152, 20.561], [-5.315, -10.878, 21.882], [-5.311, -7.81, 21.879], [-5.312, -4.75, 21.882], [-5.316, -1.682, 21.879], [-2.277, -10.878, 21.882], [-2.273, -7.81, 21.879], [-2.274, -4.75, 21.882], [-2.278, -1.682, 21.879], [-0.754, -9.346, 23.22], [-0.75, -6.277, 23.226], [-0.758, -3.218, 23.22], [-0.762, -0.149, 23.226], [-3.793, -9.346, 23.22], [-3.789, -6.277, 23.226], [-3.796, -3.218, 23.22], [-3.8, -0.149, 23.226]]}}, {"contact_face": "(103)", "contact_strains_percent": [-1.1, -5.1], "area_angstrom2": 37.2, "formula": "Ga32Mo14O48Si26", "electron_barrier_eV": 0.2, "hole_barrier_eV": 3.98, "interface_energy_J_per_m2": 2.14, "k_mesh": [4, 4, 1], "largest_force_eV_per_angstrom": 0.066, "relaxation_settled": true, "thickest_mixed_layer_angstrom": 0.0, "contact_atoms": 40, "contact_atoms_over_3.6_angstrom_from_the_semiconductors": 30, "structure_from_the_learned_potential": {"lattice_angstrom": [[-6.077, 0.0, 0.0], [1.519, -6.128, 0.0], [-3.035, 1.546, 36.944]], "species": ["Si", "Si", "Mo", "Mo", "Si", "Si", "Si", "Mo", "Mo", "Si", "Si", "O", "O", "Ga", "Ga", "O", "O", "Ga", "Ga", "O", "O", "O", "O", "Ga", "Ga", "O", "O", "Ga", "Ga", "O", "O", "O", "O", "Ga", "Ga", "O", "O", "Ga", "Ga", "O", "O", "O", "O", "Ga", "Ga", "O", "O", "Ga", "Ga", "O", "O", "O", "O", "Ga", "Ga", "O", "O", "Ga", "Ga", "O", "O", "O", "O", "Ga", "Ga", "O", "O", "Ga", "Ga", "O", "O", "O", "O", "Ga", "Ga", "O", "O", "Ga", "Ga", "O", "O", "O", "O", "Ga", "Ga", "O", "O", "Ga", "Ga", "O", "O", "Si", "Si", "Mo", "Mo", "Si", "Si", "Si", "Mo", "Mo", "Si", "Si", "Si", "Si", "Mo", "Mo", "Si", "Si", "Si", "Si", "Mo", "Mo", "Si", "Si", "Si", "Si", "Mo", "Mo", "Si", "Si"], "cartesian_positions_angstrom": [[-1.506, -5.033, -14.39], [-3.052, -3.061, -14.389], [-4.548, -0.967, -14.404], [-1.531, -0.972, -14.397], [-4.567, -5.084, -14.328], [0.008, -2.975, -14.308], [-3.056, -1.464, -12.483], [-1.504, -3.459, -12.406], [-4.57, -3.48, -12.398], [-3.0, -5.468, -12.254], [-0.044, -5.516, -12.246], [-3.07, -6.024, -10.637], [0.031, -6.039, -10.627], [-0.001, -2.527, -10.405], [-3.038, -2.686, -10.203], [-4.566, -3.764, -10.016], [-1.516, -3.777, -10.016], [-1.52, -5.649, -9.448], [-4.56, -5.634, -9.423], [-0.001, -1.44, -8.876], [-3.04, -1.429, -8.85], [-0.004, -5.502, -8.11], [-3.036, -5.499, -8.108], [-4.562, -1.303, -7.426], [-1.516, -1.299, -7.423], [-4.554, -3.214, -7.193], [-1.524, -3.209, -7.191], [-0.002, -4.158, -6.794], [-3.037, -4.166, -6.781], [0.0, -0.946, -6.289], [-3.04, -0.947, -6.287], [-3.039, -4.651, -5.039], [-0.0, -4.643, -5.047], [0.0, -1.377, -4.484], [-3.038, -1.377, -4.484], [-4.557, -2.371, -4.196], [-1.519, -2.371, -4.196], [-4.557, -4.28, -3.866], [-1.519, -4.28, -3.866], [0.0, -0.043, -3.178], [-3.038, -0.043, -3.178], [-3.038, -4.115, -2.462], [0.0, -4.115, -2.462], [-3.038, -6.005, -1.775], [0.0, -6.005, -1.775], [-4.557, -1.787, -1.445], [-1.519, -1.787, -1.445], [-3.038, -2.78, -1.156], [0.0, -2.78, -1.156], [-4.557, -5.652, -0.616], [-1.519, -5.652, -0.616], [-3.038, -3.248, 0.616], [0.0, -3.248, 0.616], [-4.557, -6.119, 1.156], [-1.519, -6.119, 1.156], [-4.557, -0.985, 1.445], [-1.519, -0.985, 1.445], [-4.557, -2.894, 1.775], [-1.519, -2.894, 1.775], [-4.557, -4.785, 2.462], [-1.519, -4.785, 2.462], [-3.038, -2.729, 3.178], [0.0, -2.729, 3.178], [-3.038, -4.619, 3.866], [0.0, -4.619, 3.866], [-4.557, -0.401, 4.196], [-1.519, -0.401, 4.196], [-3.038, -1.394, 4.484], [0.0, -1.394, 4.484], [-4.557, -4.249, 5.041], [-1.519, -4.257, 5.048], [-3.039, -1.825, 6.289], [0.001, -1.824, 6.288], [-4.558, -4.732, 6.783], [-1.516, -4.742, 6.794], [0.005, -5.691, 7.193], [-3.041, -5.686, 7.194], [-1.523, -1.472, 7.423], [-4.553, -1.468, 7.426], [-1.515, -3.397, 8.107], [-4.56, -3.399, 8.11], [-0.0, -1.343, 8.848], [-3.04, -1.33, 8.874], [-3.035, -3.264, 9.422], [-0.001, -3.247, 9.45], [-0.003, -5.12, 10.022], [-3.033, -5.135, 10.025], [-0.003, -0.089, 10.205], [-3.038, -0.244, 10.405], [-1.549, -2.855, 10.625], [-4.521, -2.871, 10.634], [-1.47, -3.369, 12.246], [-4.592, -3.423, 12.252], [-3.019, -5.41, 12.398], [-0.011, -5.433, 12.403], [0.021, -1.294, 12.482], [-1.521, -5.913, 14.313], [-3.023, -3.805, 14.333], [-1.502, -1.791, 14.398], [-4.562, -1.795, 14.407], [-4.539, -5.829, 14.39], [-0.008, -3.856, 14.397], [0.005, -2.205, 16.394], [-3.032, -2.223, 16.423], [-1.516, -4.257, 16.44], [-4.552, -4.254, 16.441], [-1.523, -0.166, 16.431], [-4.544, -0.164, 16.433], [0.008, -4.698, 18.463], [-3.038, -4.694, 18.469], [-3.035, -0.608, 18.474], [0.004, -0.608, 18.474], [-1.512, -2.648, 18.48], [-4.558, -2.644, 18.485], [-1.525, -1.05, 20.514], [-4.546, -1.048, 20.517], [-3.034, -3.087, 20.508], [0.002, -3.09, 20.506], [-1.518, -5.119, 20.524], [-4.555, -5.136, 20.553]]}, "structure_relaxed_in_r2scan": {"lattice_angstrom": [[-6.077, 0.0, 0.0], [1.519, -6.128, 0.0], [-3.005, 1.717, 36.999]], "species": ["Si", "Si", "Mo", "Mo", "Si", "Si", "Si", "Mo", "Mo", "Si", "Si", "O", "O", "Ga", "Ga", "O", "O", "Ga", "Ga", "O", "O", "O", "O", "Ga", "Ga", "O", "O", "Ga", "Ga", "O", "O", "O", "O", "Ga", "Ga", "O", "O", "Ga", "Ga", "O", "O", "O", "O", "Ga", "Ga", "O", "O", "Ga", "Ga", "O", "O", "O", "O", "Ga", "Ga", "O", "O", "Ga", "Ga", "O", "O", "O", "O", "Ga", "Ga", "O", "O", "Ga", "Ga", "O", "O", "O", "O", "Ga", "Ga", "O", "O", "Ga", "Ga", "O", "O", "O", "O", "Ga", "Ga", "O", "O", "Ga", "Ga", "O", "O", "Si", "Si", "Mo", "Mo", "Si", "Si", "Si", "Mo", "Mo", "Si", "Si", "Si", "Si", "Mo", "Mo", "Si", "Si", "Si", "Si", "Mo", "Mo", "Si", "Si", "Si", "Si", "Mo", "Mo", "Si", "Si"], "cartesian_positions_angstrom": [[-1.532, -5.109, -14.433], [-3.075, -3.131, -14.376], [-4.572, -1.054, -14.425], [-1.557, -1.044, -14.431], [-4.584, -5.199, -14.311], [-0.02, -3.064, -14.4], [-3.075, -1.518, -12.508], [-1.461, -3.473, -12.383], [-4.635, -3.523, -12.391], [-2.959, -5.491, -12.269], [-0.096, -5.577, -12.294], [-3.069, -5.986, -10.618], [0.038, -6.009, -10.632], [0.001, -2.555, -10.342], [-3.019, -2.648, -10.255], [-4.546, -3.735, -9.968], [-1.512, -3.76, -9.942], [-1.515, -5.628, -9.454], [-4.556, -5.607, -9.44], [0.003, -1.413, -8.807], [-3.033, -1.41, -8.824], [-0.0, -5.478, -8.088], [-3.032, -5.481, -8.078], [-4.561, -1.27, -7.434], [-1.512, -1.27, -7.432], [-4.553, -3.178, -7.118], [-1.52, -3.174, -7.111], [0.001, -4.142, -6.793], [-3.035, -4.148, -6.785], [0.001, -0.917, -6.255], [-3.037, -0.925, -6.262], [-3.038, -4.629, -5.019], [0.0, -4.625, -5.024], [0.0, -1.377, -4.484], [-3.038, -1.377, -4.484], [-4.557, -2.371, -4.196], [-1.519, -2.371, -4.196], [-4.557, -4.28, -3.866], [-1.519, -4.28, -3.866], [0.0, -0.043, -3.178], [-3.038, -0.043, -3.178], [-3.038, -4.115, -2.462], [0.0, -4.115, -2.462], [-3.038, -6.005, -1.775], [0.0, -6.005, -1.775], [-4.557, -1.787, -1.445], [-1.519, -1.787, -1.445], [-3.038, -2.78, -1.156], [0.0, -2.78, -1.156], [-4.557, -5.652, -0.616], [-1.519, -5.652, -0.616], [-3.038, -3.248, 0.616], [0.0, -3.248, 0.616], [-4.557, -6.119, 1.156], [-1.519, -6.119, 1.156], [-4.557, -0.985, 1.445], [-1.519, -0.985, 1.445], [-4.557, -2.894, 1.775], [-1.519, -2.894, 1.775], [-4.557, -4.785, 2.462], [-1.519, -4.785, 2.462], [-3.038, -2.729, 3.178], [0.0, -2.729, 3.178], [-3.038, -4.619, 3.866], [0.0, -4.619, 3.866], [-4.557, -0.401, 4.196], [-1.519, -0.401, 4.196], [-3.038, -1.394, 4.484], [0.0, -1.394, 4.484], [-4.558, -4.274, 5.019], [-1.52, -4.278, 5.024], [-3.041, -1.863, 6.253], [-0.002, -1.855, 6.26], [-4.562, -4.764, 6.783], [-1.521, -4.769, 6.791], [-0.001, -5.737, 7.109], [-3.044, -5.733, 7.116], [-1.528, -1.514, 7.431], [-4.555, -1.514, 7.432], [-1.521, -3.434, 8.086], [-4.566, -3.431, 8.076], [-0.007, -1.377, 8.824], [-3.043, -1.374, 8.805], [-3.042, -3.309, 9.438], [-0.008, -3.288, 9.452], [-0.01, -5.158, 9.937], [-3.052, -5.181, 9.963], [-0.022, -0.14, 10.254], [-3.042, -0.232, 10.338], [-1.56, -2.911, 10.631], [-4.53, -2.934, 10.617], [-1.43, -3.35, 12.292], [-4.641, -3.437, 12.267], [-2.966, -5.404, 12.387], [-0.063, -5.454, 12.38], [0.032, -1.281, 12.509], [-1.504, -5.871, 14.396], [-3.018, -3.735, 14.311], [-1.487, -1.763, 14.429], [-4.548, -1.753, 14.422], [-4.527, -5.802, 14.374], [0.006, -3.825, 14.43], [0.016, -2.171, 16.42], [-3.022, -2.182, 16.444], [-1.511, -4.224, 16.447], [-4.54, -4.218, 16.45], [-1.506, -0.137, 16.458], [-4.541, -0.133, 16.456], [0.015, -4.635, 18.489], [-3.026, -4.638, 18.494], [-3.025, -0.548, 18.499], [0.013, -0.548, 18.498], [-1.505, -2.586, 18.503], [-4.546, -2.589, 18.507], [-1.509, -0.961, 20.541], [-4.544, -0.958, 20.539], [-3.02, -2.999, 20.55], [0.01, -3.005, 20.548], [-1.508, -5.041, 20.552], [-4.547, -5.052, 20.576]]}}], "notes_on_the_results": {"notes": ["at electron barriers under 0.31 eV the Fermi level is inside r²SCAN's own conduction band, whose electrons may hold the barrier up", "the search could add or remove atoms at the chemical potentials given, as if from a reservoir, and the interface energy includes what that gained; had the two crystals been their only source, with pure elements left over, the same cells would give 1.85 J/m², or less if those elements reacted in turn", "the valence edge is the highest level on the k-mesh, without spin–orbit coupling, so the gap and the hole barrier may be a little over this method's converged values"]}, "run_times": ["structure search with the learned potential PET-MAD, 4 runs (120 to 256 atoms): 592 to 1,268 s each on 16 vCPUs (AMD EPYC).", "r²SCAN relaxation, 2 runs (120 to 256 atoms): 187 to 759 s each on 16 vCPUs (AMD EPYC).", "r²SCAN single point (256 atoms): 1,062 s on 16 vCPUs (AMD EPYC).", "r²SCAN single point (120 atoms): 57 s on 16 vCPUs (AMD EPYC)."]}